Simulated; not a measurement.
{"material": "A free film of polar orthorhombic (Pca2₁) Hf0.5Zr0.5O2 with (001) faces, 6 layers of cations thick, at -1.5% biaxial strain, bare", "series": ["A free film of polar orthorhombic (Pca2₁) Hf0.5Zr0.5O2 with (001) faces, 6 layers of cations thick, bare. What changes is the strain.", "A free film of a compound in the phase polar orthorhombic (Pca2₁) with (001) faces, 6 layers of cations thick, at -1.5% biaxial strain, bare. What changes is the compound.", "A free film of Hf0.5Zr0.5O2 with faces that come from the fluorite cube's {100}, 6 layers of cations thick, at -1.5% biaxial strain, bare. What changes is the phase and its face.", "A free film of polar orthorhombic (Pca2₁) Hf0.5Zr0.5O2 with (001) faces, 6 layers of cations thick, at -1.5% biaxial strain. What changes is what cancels the polarisation's bound charge."], "method": "Plane-wave PAW DFT in VASP 6.6.1, with static nuclei and a 600 eV cutoff, on a neutral periodic film of Zr6Hf6O24 with 14 Å of vacuum and a dipole correction. It was cut from the crystal's r²SCAN+rVV10 structure (indexed on a cell of 5.249, 5.038 and 5.061 Å at 90.0°, 90.0° and 90.0°), with a face of 4.963 × 5.170 Å at 90.0°. Hf and Zr fill alternate planes, which cross the film. Energies are on a 2×2 k-mesh that is shifted off Γ. Levels are on a 2×2 one with Γ, which can miss a band's edge, and so are HSE06's energies, as differences from r²SCAN+rVV10's. One-shot HSE06 is HSE06's energy and levels on r²SCAN+rVV10's orbitals, without self-consistency. There is no vibrational energy, substrate or electrode. The learned potential PET-MAD, with an electrostatic term of ours, relaxed 364 arrangements of a face on 1 cut between the layers of cations, with the inside held, and then 46 whole films. It also relaxed 10 starts made from the forms that like films take at another thickness or strain, in a smaller cell or in a like compound, or from its own with Hf and Zr exchanged. With steps from PET-MAD, r²SCAN+rVV10 relaxed 7 structures, and this is the lowest. The others ended +0.12, +0.43, +0.45, +1.00, +1.93 and +1.93 eV from it. One that only DFT keeps may have little or no barrier against leaving its phase. No larger cell was searched, and no other phase unless this film or a like one fell into it. Every atom was free, with no symmetry. The other functionals' values are single points on that structure and on its crystal's. By our own marks, a film keeps its phase if at most a twentieth of its middle layers' bonds break, as few are new, and as vectors they lie within 0.35 Å of the crystal's on average. A bond that moves by over 1.2 Å counts as broken.", "known_errors": ["r²SCAN+rVV10's bare surface energies, as means over Wulff shapes, against 17 measured on oxides, nearly all by calorimetry on powders: 28% off on average (our mark is 25%), and 7 are too large in size; the changes between them are 79% off (mark 50%), and 37 of 49 go the right way. This missed our marks. The measurements disagree too: monoclinic ZrO2 has 3.45 J/m² by its heat of solution (Radha et al., 2009), and 1.93 by that of adsorbing water (Drazin and Castro, 2015).", "r²SCAN+rVV10's shifts of the outer atoms, against 18 from diffraction on TiO2, Al2O3, MgO and ZnO: 64% off on average (our mark is 40%), and 12 are too large in size; 16 of 18 have the right sign. This missed our marks.", "The crystals' ionisation energies in HSE06, one-shot or self-consistent, against 9 from photoemission on oxides and GaN: 7% off on average (our mark is 10%), and 3 are too large in size; the changes between them are 71% off (mark 50%), and 24 of 27 go the right way. This missed our marks.", "A search with twice the effort, from another seed, found a lower form, by over 0.02 J/m², in 0 of 40 bare films that keep their phase. The largest gain was 0.00 J/m², or 0% of their mean surface energy.", "The records give the forms so found, but a film with no such start may have missed as much.", "In PBEsol, Quantum ESPRESSO's energies for each area differ from VASP's by 1.1% on average, in 82 of our bare films.", "On average over the 306 of our bare Hf0.5Zr0.5O2 films that had both, one-shot HSE06 differs from self-consistent HSE06 by 0.2% in the energy for each area, +0.05 eV (+0.6%) in the ionisation energy and +0.13 eV (+2.4%) in the gap."], "doubts": ["Some of these results are doubtful; see the notes after them."], "thickness_at_the_crystal's_density_nm": 1.53, "r²SCAN+rVV10_phase": "Of the 42 bonds that its middle has as cut, it has broken 14, and it has made 6 new. As vectors they lie 1.07 Å from the crystal's. The coordination there is 6.5. So it has left its phase, as it was cut. Of the compound's crystals that we calculated, each turned and strained to fit, the nearest to its middle is monoclinic (P2₁/c), with the atoms a root-mean-square 0.12 Å off, and the next is non-polar orthorhombic (Pbcn), at 0.35 Å.", "energies": {"about": "The film's energy over that of its crystal under the same strain, for the area of its two faces, so it's their mean.", "excess_energy_J_per_m2": {"r²SCAN+rVV10": 1.737, "r²SCAN": 1.416, "PBEsol": 1.378, "LDA": 1.725, "one-shot HSE06": 1.26, "HSE06": 1.257, "spread_as_percent_of_the_main_value": 28}, "the_compound's_usual_phase": "monoclinic (P2₁/c)", "the_film's_energy_over_that_phase's_crystal_meV_per_cation": {"r²SCAN+rVV10": 526.6, "r²SCAN": 463.7, "PBEsol": 442.7, "LDA": 501.8, "one-shot HSE06": 425.2, "HSE06": 424.9}, "its_own_crystal's_part_of_that_meV_per_cation": {"r²SCAN+rVV10": 63.1, "r²SCAN": 85.7, "PBEsol": 74.9, "LDA": 41.4, "one-shot HSE06": 88.9, "HSE06": 89.3}}, "r²SCAN+rVV10_stress": {"about": "The film's stress beyond its crystal's, as the mean of its two faces. It's positive where a face would shrink, and x is along the cell's first axis.", "excess_stress_N_per_m": {"xx": 1.87, "yy": 6.19, "xy": -5.37}, "the_crystal's_own_GPa": {"xx": -7.48, "yy": -7.88, "xy": -0.11}}, "r²SCAN+rVV10_polarisation": {"the_crystal's_bound_charge_by_formal_charges": "0.94 e on each face of the cell (59 μC/cm²), positive on the bottom"}, "levels_eV": {"the_top's_vacuum_over_the_bottom's": {"r²SCAN+rVV10": 0.0, "r²SCAN": 0.0, "PBEsol": 0.0, "LDA": 0.0, "HSE06": 0.0}, "about_the_edges": "Against the vacuum beside each face. The film's own edges are its last filled and first empty levels, wherever in the film they lie.", "the_film's_own_edges": {"r²SCAN+rVV10": {"top": {"ionisation_energy": 7.48, "electron_affinity": 3.26}, "bottom": {"ionisation_energy": 7.47, "electron_affinity": 3.26}, "gap": 4.22}, "one-shot HSE06": {"top": {"ionisation_energy": 8.24, "electron_affinity": 2.82}, "bottom": {"ionisation_energy": 8.24, "electron_affinity": 2.82}, "gap": 5.42}, "HSE06": {"top": {"ionisation_energy": 8.19, "electron_affinity": 2.89}, "bottom": {"ionisation_energy": 8.19, "electron_affinity": 2.88}, "gap": 5.31}}}, "r²SCAN+rVV10_structure": {"about": "Coordinations are Hoppe's effective ones, with their weighted bond lengths. An anion's charge is Bader's, with its hydrogens'. A face's anions are those down to 1.2 Å under its outer layer of cations.", "space_group_within_0.05_A": "P-1", "its_cut_leaves_two_like_faces": false, "the_crystal": {"coordination": 6.8, "bond_A": 2.127, "bader_charge_e": 2.67, "anions": ["4 O on 3 cations at 2.10 Å, -1.33 e", "4 O on 4 cations at 2.17 Å, -1.34 e"]}, "layers_of_cations_from_the_top": {"coordination": [4.9, 6.3, 6.5, 6.5, 6.3, 4.9], "bond_A": [2.051, 2.108, 2.114, 2.114, 2.108, 2.051], "bader_charge_e": [2.59, 2.65, 2.65, 2.65, 2.65, 2.59]}, "spacings_between_them_A": [2.676, 2.68, 2.662, 2.68, 2.676], "their_changes_from_the_crystal's_percent": [4.7, 4.9, 4.2, 4.9, 4.7], "each_face's_anions_and_any_foreign_ones_inside": {"top": ["2 O on 2 cations at 2.02 Å, -1.28 e", "1 O on 3 cations at 2.05 Å, -1.27 e", "1 O on 4 cations at 2.23 Å, -1.36 e"], "bottom": ["2 O on 2 cations at 2.02 Å, -1.28 e", "1 O on 3 cations at 2.05 Å, -1.27 e", "1 O on 4 cations at 2.23 Å, -1.36 e"]}, "cell_A": [[4.963, 0.0, 0.0], [-0.002, 5.17, 0.0], [0.0, 0.0, 29.5]], "fractional_positions": {"O": "0.7938 0.7931 0.7622; 0.3490 0.3006 0.7512; 0.2744 0.7901 0.7036; 0.8827 0.2427 0.6910; 0.7979 0.7353 0.6740; 0.4165 0.1796 0.6570; 0.3274 0.6864 0.6150; 0.9609 0.2441 0.5969; 0.8616 0.7620 0.5850; 0.4979 0.3195 0.5649; 0.4028 0.8223 0.5252; 0.0386 0.2560 0.5052; 0.9373 0.7476 0.4947; 0.5730 0.1813 0.4748; 0.4781 0.6842 0.4350; 0.1142 0.2415 0.4150; 0.0150 0.7594 0.4031; 0.6482 0.3171 0.3850; 0.5586 0.8241 0.3430; 0.1771 0.2684 0.3260; 0.0921 0.7614 0.3090; 0.7003 0.2140 0.2964; 0.6255 0.7040 0.2487; 0.1809 0.2119 0.2378", "Zr": "0.0347 0.5391 0.7316; 0.6488 0.4562 0.6297; 0.1671 0.5448 0.5518; 0.8087 0.4587 0.4481; 0.3269 0.5472 0.3702; 0.9391 0.4656 0.2683", "Hf": "0.5724 0.0276 0.7218; 0.0879 0.9570 0.6422; 0.7330 0.0426 0.5384; 0.2429 0.9610 0.4616; 0.8875 0.0464 0.3578; 0.4021 0.9770 0.2782"}}, "notes_on_the_results": {"doubts": ["This film has left the phase that it was cut from, so its values are those of what it became, and its energy for each area isn't that phase's surface energy. "]}, "run_times": ["a crystal's r²SCAN+rVV10 relaxation in VASP, with steps from PET-MAD, 6 runs (12 to 24 atoms): 219 to 776 s each on 16 vCPUs (AMD EPYC, Intel Xeon).", "a crystal's r²SCAN+rVV10 relaxation in VASP, with steps from PET-MAD (12 atoms): 441 s on 8 vCPUs (AMD EPYC).", "a search of the faces with the learned potential PET-MAD, 2 runs (36 atoms): 184 to 278 s each on 16 vCPUs (AMD EPYC, Intel Xeon).", "a film's r²SCAN+rVV10 relaxation in VASP, with steps from PET-MAD, 11 runs (36 atoms): 560 to 3,021 s each on 16 vCPUs (AMD EPYC, Intel Xeon).", "relaxations with the learned potential PET-MAD, 2 runs (36 atoms): 35 to 77 s each on 8 vCPUs (AMD EPYC).", "a film's single points in VASP, in r²SCAN+rVV10, r²SCAN, PBEsol and the LDA, with Bader's charges by critic2 (36 atoms): 505 s on 16 vCPUs (AMD EPYC).", "a film's one-shot HSE06 single point in VASP, after one in r²SCAN+rVV10 (36 atoms): 395 s on 16 vCPUs (AMD EPYC).", "a film's HSE06 single point in VASP, after one in r²SCAN+rVV10 (36 atoms): 2,419 s on 32 vCPUs (AMD EPYC).", "a crystal's single points in VASP, in r²SCAN+rVV10, r²SCAN, PBEsol and the LDA, with Bader's charges by critic2, 2 runs (12 atoms): 152 to 192 s each on 8 vCPUs (AMD EPYC).", "a crystal's one-shot HSE06 single point in VASP, after one in r²SCAN+rVV10, 4 runs (12 atoms): 125 to 210 s each on 8 vCPUs (AMD EPYC).", "a crystal's HSE06 single point in VASP, after one in r²SCAN+rVV10, 2 runs (12 atoms): 576 to 1,154 s each on 16 vCPUs (AMD EPYC, Intel Xeon).", "a crystal's single points in VASP, in r²SCAN+rVV10, r²SCAN, PBEsol and the LDA, with Bader's charges by critic2, 2 runs (12 atoms): 215 to 322 s each on 16 vCPUs (AMD EPYC).", "a crystal's HSE06 single point in VASP, after one in r²SCAN+rVV10, 2 runs (12 atoms): 929 to 1,308 s each on 32 vCPUs (AMD EPYC)."]}